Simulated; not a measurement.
{"formula": "In2Bi", "space_group": "Immm", "property": "orbital make-up of the electronic states", "method": {"name": "r²SCAN+rVV10, with Löwdin's projections of the states", "program": "our DFT code", "known_error": "In our tests on 61 crystals, our DFT code and VASP agreed within 0.05 eV on a centre and 1 point on a share nine times in ten, but another choice of orbitals often changes a share by 10 to 60% of itself, and typically moves a centre by 0.1 eV, or by 0.3 for an early metal's d and 0.7 for a metal's p."}, "notes": ["Our DFT code projects the states on free atoms' orbitals, made orthogonal by Löwdin's method, and our own script averages over energy, so counts and shares are approximate.", "A shell's centre is the mean energy of the middle 80% of its filled states, over all its element's atoms, and its marks are the means around their 10% and 90% points. Its count includes its share of the bonds, so a formally empty shell has one too.", "Energies are from the Fermi level, and states are counted down to −17 eV. A shell may have gaps between its marks, so its centre is a mean and needn't be a level. Weight in a distant band can pull a mark far out, and the centre too.", "Densities of states are of both spins, and are converged to about 5%, except beside narrow peaks and in dips. Those at the Fermi level are averaged over about 0.1 eV, so beside a steep edge they take in its tail.", "The rest of the states lies in shells that aren't named, such as most elements' outer s, or in no orbital, as between the atoms.", "These states are calculated without spin–orbit coupling, which would split Bi 6p and In 5p."], "structure": {"cell": {"a": 3.18, "b": 4.141, "c": 13.095}, "sites": [["In", "4i", 0, 0, 0.322], ["Bi", "2b", 0, 0.5, 0.5]], "relaxed_in": "r²SCAN+rVV10", "starting_structure": "a calculated one from the Alexandria database"}, "values": {"filled_shells": {"In 5s": {"electrons_per_atom": 1.3, "centre_eV": -4.96, "lower_mark_eV": -8.3, "upper_mark_eV": -1.4}, "In 5p": {"electrons_per_atom": 1.8, "centre_eV": null, "lower_mark_eV": null, "upper_mark_eV": -0.5}, "Bi 6s": {"electrons_per_atom": 1.7, "centre_eV": -10.77, "lower_mark_eV": -12.3, "upper_mark_eV": -5.6}, "Bi 6p": {"electrons_per_atom": 3.1, "centre_eV": -2.59, "lower_mark_eV": -6.3, "upper_mark_eV": -0.5}}, "states_at_the_fermi_level_per_eV_per_atom": 0.5, "mean_states_per_eV_per_atom_in_ranges_from_the_fermi_level": {"−1.5 to 0 eV": 0.51, "−0.3 to 0 eV": 0.55, "0 to 0.3 eV": 0.47, "0 to 1.5 eV": 0.45}, "shares_at_the_fermi_level_percent": {"In 5p": 43, "Bi 6p": 34, "In 5s": 17, "Bi 6s": 3, "the rest": 2}, "states_at_the_fermi_level_per_eV_per_atom_of_its_element": {"In 5s": 0.13, "In 5p": 0.33, "Bi 6s": 0.043, "Bi 6p": 0.52}}, "ground_state": {"method": "r²SCAN+rVV10", "program": "our DFT code", "energy_above_hull_meV_per_atom": 44, "magnetic_order": "none"}, "notes_on_the_results": {"notes": ["Part of In 5p lies far down, among the s bands, which pull its lower mark down to −9.4 eV, and can pull its centre too, which comes out at −3.47 eV, so neither is given as a value.", "Within 1.5 eV of the Fermi level the density of states, per eV and atom and averaged over about 0.1 eV, is highest (0.57) at the lower end of that range. Within 1.5 eV of the Fermi level it is lowest (0.44) at +0.40 eV.", "The remaining notes are on the crystal's structure and ground state.", "The crystal's relaxation began in space group P2/c with 6 atoms in the primitive cell, and ended within 0.03 Å of the higher symmetry of space group Immm."]}, "run_times": {"this_property": ["Our DFT code, r²SCAN+rVV10 single point with density of states (3 atoms, 12×12×12 k-mesh, 21×21×21 k-mesh for the density of states): 12 s on 16 vCPUs (AMD EPYC)."]}}